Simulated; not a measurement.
{"material": "Fm-3m ZrO₂(110), distorted by relaxation, on P4/mmm TiAl(101), which rearranged", "what": "A dielectric film's permittivity, and the inverse capacitance of its ideal interface, calculated in r²SCAN+rVV10", "check_against_measurements": "The interface capacitance from this method failed its check against measurements, so it is only an ideal, abrupt interface's and shouldn't be taken for a real device's. On six measured capacitors it did worse than guessing, being about 60 m²/F too low for two of amorphous Al₂O₃, for which sapphire stood in, and from 7 too low to 9 too high for the others. The permittivities were far better than guessing, but also missed the bars that were set beforehand: the static one through a few crystals with soft modes, and the electronic one narrowly.", "cell": {"method": "Both lattices are from r²SCAN+rVV10 in VASP, and the electrode is strained to fit the film. This is the pair's smallest fit, whose faces needn't be those that would grow. The learned potential PET-MAD, with D3's dispersion, relaxed 32 placings and chose the endings and how the two lie. r²SCAN+rVV10 in our DFT code then relaxed the stack to 0.01 eV/Å, within any symmetry that it nearly had, and with the electrode's last 3 Å held where that potential left it. The DFT runs have no spin. It wasn't searched for unstable modes, and nothing tests whether the two would react.", "film": {"bulk_lattice_lengths_A": [5.081, 5.081, 5.081], "atoms": 108, "thickness_between_outer_atoms_A": 21.3, "plane_at_the_interface_before_relaxing": "3 Zr and 6 O"}, "electrode": {"bulk_lattice_lengths_A": [2.806, 2.806, 4.061], "atoms": 40, "thickness_between_outer_atoms_A": 10.4, "plane_at_the_interface_before_relaxing": "4 Ti and 4 Al", "strain_in_the_plane": "+2.9% and −4.0%"}, "shortest_distance_across": "1.99 Å, from the electrode's Al to the film's O"}, "warnings": ["Some of these results are doubtful; see the notes after them."], "with_frozen_ions": {"method": "r²SCAN+rVV10, with electrons and then holes drawn in by a charged sheet over the film. The ions are frozen.", "program": "our DFT code", "no_value": "The gate changed the filling of the film's own levels by more than our limit, which is 2% of the added carriers, with both electrons and holes. That says nothing of a real stack's leakage, since this functional's gaps are too narrow and the levels may belong to the film's cut faces."}, "bulk_crystal": {"method": "The dielectric response of the film's bulk crystal in r²SCAN+rVV10, along the film's normal, at 0 K and in a fixed cell", "program": "our DFT code", "known_error": "Against measurements, the electronic value was 5% too high on average (41 crystals). The static one was a median of 5% off (43), but up to 60% too high where a mode is soft, and over three times too high in rutile.", "pressure_at_this_lattice_GPa": -0.4, "static_permittivity": 37.8, "electronic_permittivity": 5.33}, "structure": {"about": "As relaxed above. The first 108 atoms are the film's.", "cell_in_the_plane_A": [[0.0, 5.081], [-10.778, 0.0]], "symbols": "Zr O O Zr O O Zr O O Zr O O Zr O O Zr O O Zr O O Zr O O Zr O O Zr O O Zr O O Zr O O Zr O O Zr O O Zr O O Zr O O Zr O O Zr O O Zr O O Zr O O Zr O O Zr O O Zr O O Zr O O Zr O O Zr O O Zr O O Zr O O Zr O O Zr O O Zr O O Zr O O Zr O O Zr O O Zr O O Zr O O Ti Al Ti Al Ti Al Ti Al Ti Al Ti Al Ti Al Ti Al Ti Al Ti Al Ti Al Ti Al Ti Al Ti Al Ti Al Ti Al Ti Al Ti Al Ti Al Ti Al", "positions_A": "-5.39 2.21 37.68; -7.19 3.50 37.95; -7.19 1.07 38.00; -7.19 4.80 36.39; -5.39 0.89 36.13; -5.39 3.46 36.11; -5.39 2.62 34.14; -7.19 4.16 34.33; -7.19 1.63 34.18; -7.19 0.14 32.54; -5.39 1.20 32.44; -5.39 3.75 32.46; -5.39 2.73 30.61; -7.20 4.23 30.66; -7.18 1.69 30.64; -7.18 0.20 28.88; -5.39 1.28 28.81; -5.39 3.80 28.86; -5.39 2.78 27.01; -7.16 4.27 27.06; -7.21 1.72 27.00; -7.21 0.25 25.24; -5.39 1.30 25.25; -5.39 3.85 25.22; -5.39 2.78 23.44; -7.20 4.27 23.39; -7.19 1.73 23.50; -7.16 5.34 21.64; -5.39 1.39 21.64; -5.39 3.92 21.62; -5.39 2.99 19.80; -7.35 4.23 19.91; -6.96 1.72 19.42; -7.24 0.25 17.89; -5.39 1.39 16.66; -5.39 4.32 18.27; -1.80 2.21 37.68; -3.60 3.50 37.95; -3.60 1.07 38.00; -3.60 4.80 36.39; -1.80 0.89 36.13; -1.80 3.46 36.11; -1.80 2.62 34.14; -3.60 4.16 34.33; -3.59 1.63 34.18; -3.59 0.14 32.54; -1.80 1.20 32.42; -1.80 3.75 32.46; -1.80 2.73 30.60; -3.58 4.23 30.66; -3.61 1.69 30.64; -3.60 0.20 28.88; -1.82 1.27 28.85; -1.79 3.81 28.84; -1.80 2.77 27.03; -3.63 4.27 27.06; -3.58 1.72 27.00; -3.58 0.25 25.24; -1.74 1.31 25.20; -1.88 3.83 25.24; -1.79 2.82 23.40; -3.59 4.27 23.39; -3.59 1.73 23.50; -3.63 5.34 21.64; -1.99 1.46 21.50; -1.65 3.96 21.67; -1.82 2.79 19.78; -3.43 4.23 19.91; -3.83 1.72 19.42; -3.55 0.25 17.89; -1.69 1.43 18.08; -1.86 3.92 17.92; -8.98 2.21 37.68; -10.78 3.50 37.95; 0.00 1.07 38.01; -10.78 4.80 36.39; -8.99 0.89 36.13; -8.99 3.46 36.11; -8.99 2.62 34.14; -10.78 4.15 34.33; -10.78 1.63 34.19; 0.00 0.14 32.54; -8.99 1.20 32.42; -8.99 3.75 32.46; -8.98 2.73 30.60; 0.00 4.24 30.67; 0.00 1.70 30.62; 0.00 0.22 28.88; -8.97 1.27 28.85; -8.99 3.81 28.84; -8.98 2.77 27.03; 0.00 4.25 27.03; 0.00 1.72 27.09; 0.00 0.21 25.27; -9.05 1.31 25.20; -8.91 3.83 25.24; -9.00 2.82 23.40; 0.00 4.22 23.55; 0.00 1.69 23.21; -10.78 5.31 21.60; -8.79 1.46 21.50; -9.13 3.96 21.67; -8.97 2.79 19.78; 0.00 4.05 19.75; -10.78 1.56 19.96; 0.00 0.20 18.07; -9.09 1.43 18.08; -8.92 3.92 17.92; -9.43 1.22 6.12; 0.00 3.78 6.00; -9.43 2.82 8.41; 0.00 0.28 8.38; -9.43 4.40 10.76; 0.00 1.88 10.71; -9.43 1.07 13.02; 0.00 3.56 13.21; -9.24 2.61 16.43; 0.00 0.27 15.28; -1.35 1.22 6.12; -2.70 3.78 6.00; -1.35 2.82 8.41; -2.70 0.28 8.38; -1.36 4.40 10.76; -2.70 1.88 10.70; -1.35 1.07 13.02; -2.70 3.49 13.07; -1.54 2.61 16.43; -2.67 5.10 15.17; -4.05 1.22 6.12; -5.39 3.78 6.00; -4.05 2.82 8.41; -5.39 0.28 8.38; -4.05 4.42 10.67; -5.39 1.88 10.69; -4.05 0.91 12.97; -5.39 3.44 13.04; -4.04 2.46 15.36; -5.39 5.02 15.30; -6.74 1.22 6.12; -8.09 3.78 6.00; -6.74 2.82 8.41; -8.09 0.28 8.38; -6.73 4.42 10.67; -8.09 1.88 10.70; -6.74 0.91 12.97; -8.08 3.49 13.07; -6.75 2.46 15.36; -8.11 5.10 15.17"}, "notes_on_the_results": {"warnings": ["In the film's middle, bonds have changed by 0.10 Å rms and the spacing by +0.6%. So it is no longer quite the named crystal.", "The electrode's bonds have changed by 0.16 Å rms since it was joined, so it may no longer have the named structure."]}, "run_times": ["structure search with the learned potential PET-MAD and D3 (148 atoms): 496 s on 16 vCPUs (AMD EPYC).", "r²SCAN+rVV10 relaxation of the stack in our DFT code (148 atoms): 694 s on 16 vCPUs (AMD EPYC).", "r²SCAN+rVV10 gating of the stack with frozen ions in our DFT code, 2 runs (148 atoms): 611 to 636 s each on 16 vCPUs (AMD EPYC).", "r²SCAN+rVV10 dielectric response of the bulk crystal in our DFT code (3 atoms): 14 s on 16 vCPUs (AMD EPYC)."]}